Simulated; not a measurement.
{"material": "amorphous Si₃₆Ge₈Se₅₆", "nominal_atomic_percent": {"Ge": 8.0, "Se": 56.0, "Si": 36.0}, "how_its_cells_were_made": "A learned potential (a NEP) cooled 6 melts of about 100 atoms (starting temperature 1200 K) at 0.7 K/ps, under 0.3 GPa, and another, PET-MAD, annealed them. VASP, in r²SCAN+rVV10 without spin, then relaxed each glass's atoms and volume at 0 K. The melts were cooled under a load, which was chosen to bring six trial glasses near their measured densities. So fast a quench leaves more disorder than a real glass has, and the composition may really crystallise or unmix.", "cell": "Number 3 of 6. One cell's values scatter about the glass's.", "atoms_in_the_cell": {"Ge": 8, "Se": 56, "Si": 36}, "structure": {"method": "A learned potential's quench, last relaxed in r²SCAN+rVV10 by our DFT code.", "cubic_cell_side_angstrom": 14.111, "positions_angstrom": {"Ge": [[0.62, 3.78, 4.47], [10.87, 8.06, 6.13], [14.02, 0.99, 7.03], [9.82, 11.12, 10.92], [11.44, 4.3, 2.78], [8.81, 9.59, 6.52], [7.56, 7.32, 12.46], [9.77, 1.85, 4.91]], "Se": [[0.42, 11.96, 5.38], [12.69, 7.46, 0.81], [2.58, 11.08, 7.82], [12.41, 8.72, 4.33], [6.26, 6.58, 10.51], [6.14, 13.91, 8.67], [10.69, 10.59, 13.85], [1.84, 7.59, 3.34], [1.84, 0.57, 9.23], [5.4, 1.93, 2.28], [7.89, 8.51, 4.43], [9.02, 7.77, 1.52], [7.58, 12.0, 11.55], [3.8, 11.84, 10.99], [7.92, 11.36, 2.02], [12.64, 8.95, 11.46], [9.34, 0.79, 7.0], [7.49, 4.87, 3.67], [5.34, 6.83, 2.01], [6.22, 10.03, 8.64], [1.83, 9.15, 12.41], [11.96, 1.06, 9.7], [6.77, 12.46, 5.36], [13.23, 5.68, 4.6], [4.23, 12.42, 1.59], [10.2, 11.48, 5.15], [6.83, 0.84, 13.32], [14.1, 1.33, 12.38], [6.34, 9.38, 13.27], [3.17, 4.73, 10.59], [10.5, 0.57, 13.29], [3.5, 13.69, 5.64], [0.74, 4.99, 7.99], [5.72, 4.45, 13.38], [12.65, 7.77, 7.77], [9.38, 11.85, 8.55], [1.0, 12.4, 13.91], [4.65, 9.89, 4.08], [8.81, 3.44, 1.03], [12.66, 11.84, 2.25], [7.98, 6.05, 7.25], [13.94, 1.44, 1.61], [9.14, 8.41, 10.72], [3.08, 8.16, 9.4], [3.18, 2.05, 13.34], [12.14, 1.17, 4.92], [4.78, 6.51, 5.6], [14.02, 12.05, 10.4], [2.48, 4.37, 3.07], [2.13, 5.67, 13.98], [3.39, 3.15, 7.09], [11.98, 5.61, 11.02], [9.06, 0.46, 3.05], [6.37, 2.13, 5.77], [8.94, 3.5, 11.51], [11.23, 4.32, 7.52]], "Si": [[9.57, 4.3, 4.36], [11.92, 1.78, 11.9], [4.1, 6.83, 10.98], [3.37, 2.29, 3.29], [4.78, 8.49, 0.51], [11.3, 10.41, 3.4], [12.96, 5.69, 7.01], [11.09, 3.94, 12.26], [13.03, 2.56, 3.33], [13.98, 0.23, 10.4], [4.07, 10.23, 9.35], [4.16, 7.71, 3.75], [0.61, 11.44, 3.2], [1.62, 0.73, 2.92], [12.69, 9.41, 13.7], [7.06, 6.58, 5.21], [7.15, 0.2, 6.68], [10.65, 4.68, 0.41], [9.99, 5.72, 6.18], [4.12, 1.76, 5.45], [9.73, 9.94, 1.72], [5.29, 2.36, 0.04], [1.26, 14.11, 5.19], [8.53, 12.54, 3.91], [7.27, 11.98, 9.34], [3.88, 10.19, 1.95], [1.13, 3.1, 6.72], [10.91, 7.52, 11.84], [0.78, 10.09, 0.1], [8.75, 2.06, 13.26], [1.98, 12.81, 1.84], [3.48, 4.27, 12.79], [3.24, 7.51, 13.14], [1.64, 9.6, 2.26], [10.56, 7.0, 0.03], [2.06, 12.37, 9.6]]}}, "density": {"method": "The volume that VASP's r²SCAN+rVV10 gave after the learned potential's quench.", "known_error": "It was about 4% under the measured density in 32 chalcogenide glasses and films.", "g_per_cm3": 3.55}, "thermal_conductivity": {"method": "Calculated by the harmonic theory of Allen and Feldman, in r²SCAN+rVV10 without spin, by our plane-wave PAW DFT code. That relaxed the cell's atoms again at its volume, to 0.003 eV/Å, and found its force constants by perturbation theory, at 300 eV and Γ. They were interpolated to 4×4×4 wavevectors, with the long-ranged forces of the Born charges. A mode's diffusivity sums its couplings to the others by the heat flux, and we gave that sum's delta function a Gaussian's standard deviation of 0.53 meV, which is four spacings of the lower half of the modes. The modes have Bose–Einstein statistics, and the structure is frozen at every temperature. Anharmonicity, the long free paths of sound waves, any electrons' heat and a film's interfaces are left out.", "known_error": "It usually reads low, and it failed its check on changes. For about 35 chalcogenide glasses and films at room temperature, it gave a median of about 0.75 of the measured value, and 0.6 to 1.15 for eight in ten. Most bulk selenides read about 0.7, as did Ge₂Sb₂Te₅, the best-measured film, while one laboratory's films and two Te-rich glasses mostly read high. It followed the changes among bulk Ge–Ga–Se glasses, but among like tellurides it did worse than assuming none. Other temperatures are unchecked, and many such glasses soften or crystallise below 600 K.", "at_300_k_w_per_m_k": 0.184, "along_x_y_and_z_at_300_k_w_per_m_k": [0.219, 0.199, 0.134], "by_temperature_w_per_m_k": {"100 K": 0.149, "150 K": 0.165, "200 K": 0.175, "250 K": 0.18, "300 K": 0.184, "400 K": 0.188, "500 K": 0.19, "600 K": 0.192}}, "dielectric_response": {"method": "Perturbation theory in r²SCAN+rVV10 by our DFT code, on one shifted k-point, with the ions' part from the harmonic modes at Γ. One soft mode can dominate that part in a cell.", "known_error": "These weren't checked against measurements, and defect levels in a quenched cell's gap can inflate them. In 99 chalcogenide cells the electronic constant was a median 6% above that of a method in VASP, and the static one 9%.", "electronic_dielectric_constant": 6.21, "static_dielectric_constant": 8.57, "mean_born_charges_e": {"Ge": 1.55, "Se": -1.3, "Si": 1.68}}, "run_times": ["r²SCAN+rVV10 relaxation, perturbation theory with a field and Allen–Feldman sums in our DFT code (100 atoms): 729 s on 16 vCPUs (AMD EPYC)."]}